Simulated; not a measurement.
{"material": "amorphous Zr₅₅Y₄₅ oxide", "nominal_atomic_percent": {"O": 63.96, "Y": 16.22, "Zr": 19.82}, "how_its_cells_were_made": "The learned potential PET-MAD-S 1.6 cooled 6 melts of about 99 atoms (starting temperature 4000 to 4400 K) at 96 to 820 K/ps, with its pressure corrected to DFT's, to 45% of their starting temperature, and then to 300 K in a few ps. VASP, in r²SCAN+rVV10 without spin, then relaxed each glass's atoms and volume at 0 K. Springs kept the hot anions from pairing. So fast a quench leaves more disorder than a real glass has, and the composition may really crystallise or unmix.", "remarks": ["Some of these results are doubtful; see the notes after them."], "cell": "Number 5 of 5. One cell's values scatter about the glass's.", "atoms_in_the_cell": {"O": 64, "Y": 16, "Zr": 20}, "structure": {"method": "A learned potential's quench, last relaxed in r²SCAN+rVV10 by our DFT code.", "cubic_cell_side_angstrom": 11.04, "positions_angstrom": {"O": [[9.17, 8.65, 10.44], [7.73, 3.21, 8.45], [3.9, 8.2, 2.62], [0.63, 7.68, 10.77], [7.05, 0.55, 5.71], [6.14, 0.2, 3.26], [6.58, 9.32, 11.02], [7.5, 6.07, 7.84], [10.07, 5.59, 9.74], [0.82, 0.07, 6.76], [2.59, 1.68, 0.46], [8.76, 6.15, 5.07], [6.46, 7.75, 2.41], [9.61, 0.79, 5.23], [4.81, 3.24, 5.6], [10.61, 3.57, 4.29], [5.88, 9.02, 5.52], [6.15, 6.28, 5.43], [8.69, 9.27, 4.84], [0.37, 9.33, 4.64], [6.42, 3.76, 0.12], [4.32, 9.9, 8.39], [5.35, 4.03, 8.65], [9.99, 5.61, 2.87], [4.36, 1.73, 9.09], [2.17, 4.57, 5.03], [1.73, 8.33, 7.31], [3.77, 5.32, 0.41], [9.91, 7.84, 1.84], [7.93, 3.34, 5.66], [8.57, 10.02, 2.03], [7.13, 4.22, 2.8], [4.62, 5.54, 3.25], [9.43, 0.08, 7.89], [2.34, 4.38, 9.32], [1.51, 8.97, 1.98], [10.19, 2.48, 7.35], [1.33, 5.87, 1.53], [3.52, 7.4, 9.52], [8.52, 1.73, 2.72], [6.79, 9.02, 8.23], [3.66, 5.46, 7.26], [3.41, 7.56, 5.12], [3.07, 10.14, 5.19], [3.93, 9.47, 11.04], [9.68, 8.4, 7.19], [10.32, 0.13, 10.41], [10.75, 3.99, 1.05], [3.42, 10.85, 2.81], [1.93, 10.98, 9.09], [6.88, 0.75, 8.33], [0.35, 0.72, 2.03], [7.9, 1.49, 10.88], [0.23, 2.55, 9.99], [8.2, 6.16, 0.69], [2.17, 3.48, 2.57], [1.56, 2.49, 7.46], [2.51, 1.73, 4.49], [0.56, 5.92, 7.31], [4.29, 0.7, 6.57], [5.33, 0.86, 0.33], [1.08, 6.81, 4.27], [5.91, 6.57, 10.21], [4.56, 2.29, 2.97]], "Y": [[1.9, 3.86, 0.34], [3.59, 2.96, 7.45], [9.91, 1.92, 0.8], [8.24, 10.52, 9.72], [2.63, 7.52, 0.7], [5.22, 9.86, 1.75], [6.56, 2.18, 1.84], [10.04, 7.58, 4.01], [0.23, 4.11, 8.42], [5.94, 5.55, 1.42], [7.66, 7.67, 6.44], [7.77, 5.21, 9.71], [10.94, 7.51, 8.7], [10.83, 9.62, 0.9], [6.4, 4.57, 6.7], [0.51, 2.05, 5.55]], "Zr": [[5.9, 10.47, 7.01], [2.17, 1.34, 2.42], [8.02, 8.22, 1.06], [10.2, 10.02, 6.12], [2.23, 8.81, 3.85], [3.61, 0.39, 10.31], [5.29, 8.49, 9.64], [8.15, 0.05, 3.81], [8.68, 4.41, 4.06], [6.28, 2.29, 9.7], [4.07, 5.49, 9.43], [5.19, 7.44, 4.2], [0.83, 4.91, 3.35], [2.2, 6.36, 6.25], [2.59, 10.1, 7.2], [4.35, 0.74, 4.51], [10.4, 6.06, 0.76], [3.84, 3.89, 3.98], [0.19, 0.99, 8.71], [8.31, 1.77, 6.96]]}}, "density": {"method": "The volume that VASP's r²SCAN+rVV10 gave after the learned potential's quench.", "known_error": "It was 4% from the measured density (root mean square) in 45 oxide glasses and dense films.", "g_per_cm3": 5.27}, "thermal_conductivity": {"method": "Calculated by the harmonic theory of Allen and Feldman, in r²SCAN+rVV10 without spin, by our plane-wave PAW DFT code. That relaxed the cell's atoms again at its volume, to 0.003 eV/Å, and found its force constants by perturbation theory, at 500 eV and Γ. They were interpolated to 4×4×4 wavevectors, with the long-ranged forces of the Born charges. A mode's diffusivity sums its couplings to the others by the heat flux, and we gave that sum's delta function a Gaussian's standard deviation of 1.1 meV, which is four spacings of the lower half of the modes. The modes have Bose–Einstein statistics, and the structure is frozen at every temperature. Anharmonicity, the long free paths of sound waves, any electrons' heat and a film's interfaces are left out.", "known_error": "It usually reads low, and it failed its check on films. For about 55 bulk oxide glasses at room temperature, it gave a median 0.8 of the measured value, and 0.65 to 1.1 for eight in ten. About a quarter of those were measured as diffusivities, which we multiplied by our own heat capacities. For 19 oxide and nitride films the median was 0.8 too, but that range was 0.5 to 1.6, and it predicted the changes between one laboratory's films no better than assuming none. In–Zn and In–Ga–Zn oxides read 0.45 to 0.75, and no oxide of Hf or Zr could be checked. Other temperatures are nearly unchecked, and the cold values can be much lower still, as Si₃N₄'s was at 100 K.", "at_300_k_w_per_m_k": 0.97, "along_x_y_and_z_at_300_k_w_per_m_k": [0.939, 0.971, 1.0], "by_temperature_w_per_m_k": {"100 K": 0.494, "150 K": 0.689, "200 K": 0.821, "250 K": 0.91, "300 K": 0.97, "400 K": 1.04, "500 K": 1.08, "600 K": 1.11}}, "dielectric_response": {"method": "Perturbation theory in r²SCAN+rVV10 by our DFT code, on a shifted 2×2×2 mesh, with the ions' part from the harmonic modes at Γ. One soft mode can dominate that part in a cell.", "known_error": "These weren't themselves checked against measurements. In 356 oxide cells both constants were a median 2% above those of a method in VASP, whose static constant erred by about 25% against measured oxides. That one was 1.6 to 1.8 times too high for five of nine films with much La or Zr, and only 0.4 to 0.6 of the four highest measured constants, those of Nb₂O₅, SrTa₂O₆, LaLuO₃ and a bismuth borate.", "electronic_dielectric_constant": 4.27, "static_dielectric_constant": 19.0, "mean_born_charges_e": {"O": -2.51, "Y": 3.86, "Zr": 4.95}}, "notes_on_the_results": {"remarks": ["3 of the 6 melts showed Bragg peaks at first, and ended amorphous only when cooled again, faster.", "1 of the 6 melts ended with crystallites or stacked layers, and is left out."]}, "run_times": ["r²SCAN+rVV10 relaxation, perturbation theory with a field and Allen–Feldman sums in our DFT code (100 atoms): 590 s on 16 vCPUs (AMD EPYC)."]}